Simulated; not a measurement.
{"material": "monolayer MoSSe (S side down) on Pt(110)", "family": "contacts to monolayer semiconductors", "design": {"channel": "S-down-MoSSe", "contact": "Pt", "face": "(110)"}, "system": "monolayer MoSSe (S side down) on Pt(110)", "channel": "MoSSe (S side down)", "contact": "Pt", "contact_structure": "fcc", "contact_face": "(110)", "method": "One unstrained sheet on a slab of the contact, relaxed in r²SCAN+rVV10 by our DFT code, with 0.1 eV of Gaussian smearing, from a structure that the learned potential PET-MAD had chosen and relaxed. The Fermi level and the electrostatic potential are from r²SCAN+rVV10 single points in our DFT code. The work of separation is from r²SCAN+rVV10 single points on the whole and its two parts, in our DFT code. The free sheet's HSE06 band edges, from our DFT code, with corrections for spin–orbit coupling and the k-mesh from r²SCAN+rVV10 in VASP 6.6.1 (our patched build), are placed by the electrostatic potential at the sheet's innermost atoms. The values are the cells' weighted mean. The sheet can shift the work function even of this contact's underside, so that is taken from a single point on each bare slab, with the contact's atoms left in place, in r²SCAN+rVV10 in our DFT code. The change in the vacuum level is counted from that bare underside too, so it includes any change that the sheet makes by moving the contact's top atoms.", "check_against_measurements": {"summary": "Against published spectra of 18 monolayers on clean conductors (such as those of Bruix et al.), hole barriers were 0.20 eV off (root mean square, and 0.64 at worst), and the change from one channel to another 0.13 eV off, while three monolayer transistors' electron barriers (Xing et al. and Liu et al.) were 0.16 to 0.63 eV under the calculated ones. The change from one contact to another is much less sure: in those spectra it was 0.23 eV off, no better than predicting no change (0.20), and in devices, mostly of thicker flakes that were calculated as one sheet, it was 0.34 eV off against 0.42, a gain that rests on one laboratory's series, with only 5 of 14 large calculated changes measured at half their size or more. One more measured contact gave no result, as its relaxation didn't settle. A later comparison, with one spectrum each of MoSSe, WSSe, PtTe₂, phosphorene, arsenene and PbI₂ (such as that of Sakano et al.), was worse: their hole barriers were 0.38 eV off (0.73 for phosphorene), and a change of channel 0.41 eV, against 0.73 for predicting none. Beyond those, only the dichalcogenides of Mo and W, PtSe₂, InSe and GaSe were compared. The other properties, the metallic compounds and most of the other contacts weren't.", "properties": {"electron barrier": {"bar": "missed, with an error of 0.23 eV in a change of contact in spectra, against 0.20 for predicting no change, though it met the bar in devices and, over all the spectra, for a change of channel", "least_change_taken_as_resolved": "0.45 eV"}, "hole barrier": {"bar": "missed, with an error of 0.23 eV in a change of contact in spectra, against 0.20 for predicting no change, though it met the bar in devices and, over all the spectra, for a change of channel", "least_change_taken_as_resolved": "0.45 eV"}}, "failed": {"a barrier's change between two contacts, against spectra": "an error in a change of 0.23 eV, against a bar of 0.40 and 0.20 for predicting no change, though it beat that against devices"}}, "limits": "This is an ideal, clean and static contact to an undoped sheet, unlike a metal that is evaporated straight onto one. The free sheet's edges are moved rigidly, which leaves out the contact's screening of the gap and the mixing of their states. Barriers read from transistors can be far lower. Only pure Fe, Co and Ni have spin, and no charge density wave is looked for, though a contact's free top layer can relax into one. A thin slab's work function and the change in its vacuum level swing with its thickness, and the sheet can settle differently on each slab. Here the two slabs' changes are 0.16 eV apart (2.9% of the work function).", "notes": ["its edges are moved with the potential at its middle, so once carriers enter a band that lies on one side, the barriers can be off by about 0.3 eV"], "caution": "Some of these results are doubtful; see the notes after them.", "definitions": "The electron barrier is the sheet's conduction edge less the Fermi level, and the hole barrier the Fermi level less its valence edge. The spacing is between the two facing planes of atoms. The work of separation parts the two without letting either relax.", "free_sheet": {"structure": "Janus 2H", "lattice_A": [3.237, 3.237], "ionisation_energy_eV": 6.376, "electron_affinity_eV": 4.429}, "values": {"electron_barrier_eV": 0.755, "hole_barrier_eV": 1.192, "work_function_of_slab_underside_eV": 5.397, "vacuum_level_change_on_adding_sheet_eV": -0.997, "rigid_work_of_separation_J_per_m2": 1.669, "spacing_between_outer_planes_A": 2.159}, "cells": [{"contact_thickness": "6 planes", "contact_strains": [0.01, -0.0104], "area_A2": 108.87, "weight": 0.5, "values": {"electron_barrier_eV": 0.756, "hole_barrier_eV": 1.191, "work_function_of_slab_underside_eV": 5.471, "vacuum_level_change_on_adding_sheet_eV": -1.076, "rigid_work_of_separation_J_per_m2": 1.738, "spacing_between_outer_planes_A": 2.144}, "largest_force_eV_per_A": 0.032, "structure_from_learned_potential": {"cell_A": [[-9.71, 0.0, 0.0], [3.237, -11.212, 0.0], [0.0, 0.0, 26.393]], "symbols": ["Mo", "S", "Se", "Mo", "S", "Se", "Mo", "S", "Se", "Mo", "S", "Se", "Mo", "S", "Se", "Mo", "S", "Se", "Mo", "S", "Se", "Mo", "S", "Se", "Mo", "S", "Se", "Mo", "S", "Se", "Mo", "S", "Se", "Mo", "S", "Se", "Pt", "Pt", "Pt", "Pt", "Pt", "Pt", "Pt", "Pt", "Pt", "Pt", "Pt", "Pt", "Pt", "Pt", "Pt", "Pt", "Pt", "Pt", "Pt", "Pt", "Pt", "Pt", "Pt", "Pt", "Pt", "Pt", "Pt", "Pt", "Pt", "Pt", "Pt", "Pt", "Pt", "Pt", "Pt", "Pt", "Pt", "Pt", "Pt", "Pt", "Pt", "Pt", "Pt", "Pt", "Pt", "Pt", "Pt", "Pt", "Pt", "Pt", "Pt", "Pt", "Pt", "Pt", "Pt", "Pt", "Pt", "Pt", "Pt", "Pt"], "positions_A": [[-8.924, -15.905, 17.535], [-8.971, -13.958, 16.066], [-8.884, -14.061, 19.252], [-10.546, -13.076, 17.658], [-10.596, -11.216, 16.113], [-10.488, -11.209, 19.334], [-12.156, -10.292, 17.685], [-12.214, -8.484, 16.093], [-12.089, -8.382, 19.306], [-5.647, -15.874, 17.538], [-5.596, -13.957, 16.076], [-5.692, -14.048, 19.282], [-7.274, -13.084, 17.576], [-7.2, -11.213, 16.093], [-7.297, -11.243, 19.299], [-8.887, -10.308, 17.59], [-8.806, -8.466, 16.052], [-8.907, -8.407, 19.228], [-10.518, -7.496, 17.523], [-10.472, -5.593, 15.939], [-10.519, -5.622, 19.182], [-2.422, -15.896, 17.64], [-2.434, -14.016, 16.136], [-2.417, -14.04, 19.36], [-4.028, -13.08, 17.682], [-4.035, -11.218, 16.16], [-4.047, -11.221, 19.393], [-5.641, -10.282, 17.678], [-5.642, -8.428, 16.116], [-5.686, -8.398, 19.347], [-7.252, -7.465, 17.595], [-7.231, -5.543, 16.047], [-7.312, -5.603, 19.282], [-4.057, -7.502, 17.656], [-4.114, -5.704, 16.071], [-4.011, -5.604, 19.298], [-8.197, -2.288, 13.881], [-4.756, -0.047, 13.87], [-6.575, -4.572, 13.942], [-3.133, -2.323, 13.86], [-0.111, 0.036, 13.855], [-4.759, -6.622, 13.944], [-1.557, -4.524, 13.87], [-3.15, -8.931, 13.891], [-0.022, -6.671, 13.861], [1.517, -8.892, 13.848], [-0.807, -2.245, 12.5], [-4.046, -11.213, 12.621], [0.822, -4.493, 12.485], [-5.693, -2.272, 12.614], [-2.435, 0.002, 12.51], [-7.251, -6.737, 12.531], [-4.062, -4.473, 12.53], [-5.632, -8.942, 12.616], [-2.433, -6.717, 12.502], [-0.82, -8.965, 12.509], [-3.237, -2.242, 11.161], [0.0, 0.0, 11.161], [-1.618, -4.485, 11.161], [-8.092, -2.242, 11.161], [-4.855, 0.0, 11.161], [0.0, -6.727, 11.161], [-6.473, -4.485, 11.161], [1.618, -8.97, 11.161], [-4.855, -6.727, 11.161], [-3.237, -8.97, 11.161], [-5.664, -2.242, 9.696], [-2.428, 0.0, 9.696], [-4.046, -4.485, 9.696], [-0.809, -2.242, 9.696], [-7.282, 0.0, 9.696], [-2.428, -6.727, 9.696], [0.809, -4.485, 9.696], [-0.809, -8.97, 9.696], [-7.282, -6.727, 9.696], [-5.664, -8.97, 9.696], [-8.092, -2.242, 8.205], [-1.618, -11.212, 8.205], [-6.473, -4.485, 8.205], [-3.237, -2.242, 8.205], [0.0, 0.0, 8.205], [-4.855, -6.727, 8.205], [-1.618, -4.485, 8.205], [-3.237, -8.97, 8.205], [0.0, -6.727, 8.205], [1.618, -8.97, 8.205], [-0.809, -2.242, 7.0], [-7.282, 0.0, 7.0], [0.809, -4.485, 7.0], [-5.664, -2.242, 7.0], [-2.428, 0.0, 7.0], [-7.282, -6.727, 7.0], [-4.046, -4.485, 7.0], [-5.664, -8.97, 7.0], [-2.428, -6.727, 7.0], [-0.809, -8.97, 7.0]]}, "structure_after_dft": {"cell_A": [[-9.71, 0.0, 0.0], [3.237, -11.212, 0.0], [0.0, 0.0, 26.393]], "symbols": ["Mo", "S", "Se", "Mo", "S", "Se", "Mo", "S", "Se", "Mo", "S", "Se", "Mo", "S", "Se", "Mo", "S", "Se", "Mo", "S", "Se", "Mo", "S", "Se", "Mo", "S", "Se", "Mo", "S", "Se", "Mo", "S", "Se", "Mo", "S", "Se", "Pt", "Pt", "Pt", "Pt", "Pt", "Pt", "Pt", "Pt", "Pt", "Pt", "Pt", "Pt", "Pt", "Pt", "Pt", "Pt", "Pt", "Pt", "Pt", "Pt", "Pt", "Pt", "Pt", "Pt", "Pt", "Pt", "Pt", "Pt", "Pt", "Pt", "Pt", "Pt", "Pt", "Pt", "Pt", "Pt", "Pt", "Pt", "Pt", "Pt", "Pt", "Pt", "Pt", "Pt", "Pt", "Pt", "Pt", "Pt", "Pt", "Pt", "Pt", "Pt", "Pt", "Pt", "Pt", "Pt", "Pt", "Pt", "Pt", "Pt"], "positions_A": [[-8.926, -15.901, 17.453], [-8.981, -13.939, 15.987], [-8.878, -14.062, 19.191], [-10.546, -13.066, 17.604], [-10.614, -11.21, 16.047], [-10.476, -11.204, 19.287], [-12.147, -10.282, 17.646], [-12.224, -8.497, 16.023], [-12.069, -8.369, 19.256], [-5.633, -15.87, 17.462], [-5.572, -13.939, 16.006], [-5.69, -14.059, 19.228], [-7.263, -13.082, 17.513], [-7.168, -11.22, 16.021], [-7.292, -11.25, 19.249], [-8.874, -10.316, 17.522], [-8.775, -8.488, 15.971], [-8.9, -8.411, 19.165], [-10.506, -7.512, 17.44], [-10.458, -5.596, 15.844], [-10.512, -5.624, 19.095], [-2.406, -15.888, 17.583], [-2.428, -14.006, 16.1], [-2.406, -14.039, 19.325], [-4.018, -13.078, 17.643], [-4.023, -11.212, 16.142], [-4.04, -11.216, 19.364], [-5.636, -10.282, 17.636], [-5.624, -8.425, 16.083], [-5.68, -8.389, 19.305], [-7.242, -7.467, 17.535], [-7.213, -5.533, 15.968], [-7.304, -5.6, 19.218], [-4.044, -7.497, 17.609], [-4.114, -5.715, 15.994], [-3.995, -5.592, 19.243], [-8.187, -2.272, 13.872], [-4.771, -0.038, 13.862], [-6.548, -4.543, 13.921], [-3.148, -2.312, 13.842], [-0.107, 0.039, 13.838], [-4.787, -6.658, 13.931], [-1.574, -4.524, 13.884], [-3.167, -8.943, 13.888], [-0.032, -6.67, 13.855], [1.517, -8.896, 13.819], [-0.806, -2.256, 12.517], [-4.051, -11.211, 12.618], [0.816, -4.492, 12.501], [-5.698, -2.268, 12.62], [-2.438, -0.004, 12.522], [-7.261, -6.722, 12.54], [-4.066, -4.477, 12.542], [-5.635, -8.936, 12.617], [-2.442, -6.712, 12.512], [-0.829, -8.96, 12.52], [-3.237, -2.242, 11.143], [0.0, 0.0, 11.143], [-1.618, -4.485, 11.143], [-8.092, -2.242, 11.143], [-4.855, 0.0, 11.143], [0.0, -6.727, 11.143], [-6.473, -4.485, 11.143], [1.618, -8.97, 11.143], [-4.855, -6.727, 11.143], [-3.237, -8.97, 11.143], [-5.664, -2.242, 9.762], [-2.428, 0.0, 9.762], [-4.046, -4.485, 9.762], [-0.809, -2.242, 9.762], [-7.282, 0.0, 9.762], [-2.428, -6.727, 9.762], [0.809, -4.485, 9.762], [-0.809, -8.97, 9.762], [-7.282, -6.727, 9.762], [-5.664, -8.97, 9.762], [-8.092, -2.242, 8.258], [-1.618, -11.212, 8.258], [-6.473, -4.485, 8.258], [-3.237, -2.242, 8.258], [0.0, 0.0, 8.258], [-4.855, -6.727, 8.258], [-1.618, -4.485, 8.258], [-3.237, -8.97, 8.258], [0.0, -6.727, 8.258], [1.618, -8.97, 8.258], [-0.809, -2.242, 7.088], [-7.282, 0.0, 7.088], [0.809, -4.485, 7.088], [-5.664, -2.242, 7.088], [-2.428, 0.0, 7.088], [-7.282, -6.727, 7.088], [-4.046, -4.485, 7.088], [-5.664, -8.97, 7.088], [-2.428, -6.727, 7.088], [-0.809, -8.97, 7.088]]}}, {"contact_thickness": "7 planes", "contact_strains": [0.01, -0.0104], "area_A2": 108.87, "weight": 0.5, "values": {"electron_barrier_eV": 0.754, "hole_barrier_eV": 1.193, "work_function_of_slab_underside_eV": 5.323, "vacuum_level_change_on_adding_sheet_eV": -0.917, "rigid_work_of_separation_J_per_m2": 1.6, "spacing_between_outer_planes_A": 2.174}, "largest_force_eV_per_A": 0.019, "structure_from_learned_potential": {"cell_A": [[-9.71, 0.0, 0.0], [3.237, -11.212, 0.0], [0.0, 0.0, 27.798]], "symbols": ["Mo", "S", "Se", "Mo", "S", "Se", "Mo", "S", "Se", "Mo", "S", "Se", "Mo", "S", "Se", "Mo", "S", "Se", "Mo", "S", "Se", "Mo", "S", "Se", "Mo", "S", "Se", "Mo", "S", "Se", "Mo", "S", "Se", "Mo", "S", "Se", "Pt", "Pt", "Pt", "Pt", "Pt", "Pt", "Pt", "Pt", "Pt", "Pt", "Pt", "Pt", "Pt", "Pt", "Pt", "Pt", "Pt", "Pt", "Pt", "Pt", "Pt", "Pt", "Pt", "Pt", "Pt", "Pt", "Pt", "Pt", "Pt", "Pt", "Pt", "Pt", "Pt", "Pt", "Pt", "Pt", "Pt", "Pt", "Pt", "Pt", "Pt", "Pt", "Pt", "Pt", "Pt", "Pt", "Pt", "Pt", "Pt", "Pt", "Pt", "Pt", "Pt", "Pt", "Pt", "Pt", "Pt", "Pt", "Pt", "Pt", "Pt", "Pt", "Pt", "Pt", "Pt", "Pt", "Pt", "Pt", "Pt", "Pt"], "positions_A": [[-13.786, -8.599, 19.063], [-13.835, -6.738, 17.519], [-13.73, -6.733, 20.74], [-15.396, -5.814, 19.09], [-15.452, -4.004, 17.501], [-15.33, -3.906, 20.715], [-17.007, -3.024, 19.064], [-17.062, -1.223, 17.481], [-16.962, -1.126, 20.708], [-10.515, -8.608, 18.984], [-10.442, -6.736, 17.499], [-10.538, -6.766, 20.706], [-12.128, -5.831, 18.996], [-12.05, -3.988, 17.459], [-12.148, -3.931, 20.638], [-13.758, -3.018, 18.933], [-13.717, -1.117, 17.354], [-13.76, -1.145, 20.595], [-15.399, -0.214, 18.947], [-15.446, 1.729, 17.473], [-15.362, 1.631, 20.662], [-7.27, -8.605, 19.087], [-7.276, -6.742, 17.567], [-7.288, -6.745, 20.798], [-8.883, -5.806, 19.084], [-8.883, -3.949, 17.525], [-8.926, -3.922, 20.754], [-10.495, -2.99, 19.005], [-10.475, -1.071, 17.457], [-10.553, -1.127, 20.691], [-12.126, -0.186, 18.949], [-12.076, 1.73, 17.484], [-12.169, 1.641, 20.691], [-8.9, -0.208, 19.049], [-8.912, 1.67, 17.543], [-8.894, 1.65, 20.766], [-8.017, -2.16, 15.342], [-4.799, -0.037, 15.249], [-6.402, -4.457, 15.29], [-3.256, -2.194, 15.24], [-0.075, -0.062, 15.344], [-4.771, -6.775, 15.265], [-1.71, -4.413, 15.24], [-3.141, -9.046, 15.253], [-0.097, -6.693, 15.251], [1.53, -9.005, 15.281], [-0.773, -2.245, 13.973], [-4.065, -11.207, 13.97], [0.839, -4.455, 14.046], [-5.676, -2.237, 13.941], [-2.406, -0.005, 13.925], [-7.283, -6.729, 14.05], [-4.06, -4.483, 13.948], [-5.691, -9.002, 14.042], [-2.436, -6.726, 13.949], [-0.804, -8.971, 13.938], [-3.237, -2.242, 12.542], [0.0, 0.0, 12.542], [-1.618, -4.485, 12.542], [-8.092, -2.242, 12.542], [-4.855, 0.0, 12.542], [0.0, -6.727, 12.542], [-6.473, -4.485, 12.542], [1.618, -8.97, 12.542], [-4.855, -6.727, 12.542], [-3.237, -8.97, 12.542], [-5.664, -2.242, 11.115], [-2.428, 0.0, 11.115], [-4.046, -4.485, 11.115], [-0.809, -2.242, 11.115], [-7.282, 0.0, 11.115], [-2.428, -6.727, 11.115], [0.809, -4.485, 11.115], [-0.809, -8.97, 11.115], [-7.282, -6.727, 11.115], [-5.664, -8.97, 11.115], [-8.092, -2.242, 9.714], [-1.618, -11.212, 9.714], [-6.473, -4.485, 9.714], [-3.237, -2.242, 9.714], [0.0, 0.0, 9.714], [-4.855, -6.727, 9.714], [-1.618, -4.485, 9.714], [-3.237, -8.97, 9.714], [0.0, -6.727, 9.714], [1.618, -8.97, 9.714], [-0.809, -2.242, 8.193], [-7.282, 0.0, 8.193], [0.809, -4.485, 8.193], [-5.664, -2.242, 8.193], [-2.428, 0.0, 8.193], [-7.282, -6.727, 8.193], [-4.046, -4.485, 8.193], [-5.664, -8.97, 8.193], [-2.428, -6.727, 8.193], [-0.809, -8.97, 8.193], [-3.237, -2.242, 7.0], [0.0, 0.0, 7.0], [-1.618, -4.485, 7.0], [-8.092, -2.242, 7.0], [-4.855, 0.0, 7.0], [0.0, -6.727, 7.0], [-6.473, -4.485, 7.0], [1.618, -8.97, 7.0], [-4.855, -6.727, 7.0], [-3.237, -8.97, 7.0]]}, "structure_after_dft": {"cell_A": [[-9.71, 0.0, 0.0], [3.237, -11.212, 0.0], [0.0, 0.0, 27.798]], "symbols": ["Mo", "S", "Se", "Mo", "S", "Se", "Mo", "S", "Se", "Mo", "S", "Se", "Mo", "S", "Se", "Mo", "S", "Se", "Mo", "S", "Se", "Mo", "S", "Se", "Mo", "S", "Se", "Mo", "S", "Se", "Mo", "S", "Se", "Mo", "S", "Se", "Pt", "Pt", "Pt", "Pt", "Pt", "Pt", "Pt", "Pt", "Pt", "Pt", "Pt", "Pt", "Pt", "Pt", "Pt", "Pt", "Pt", "Pt", "Pt", "Pt", "Pt", "Pt", "Pt", "Pt", "Pt", "Pt", "Pt", "Pt", "Pt", "Pt", "Pt", "Pt", "Pt", "Pt", "Pt", "Pt", "Pt", "Pt", "Pt", "Pt", "Pt", "Pt", "Pt", "Pt", "Pt", "Pt", "Pt", "Pt", "Pt", "Pt", "Pt", "Pt", "Pt", "Pt", "Pt", "Pt", "Pt", "Pt", "Pt", "Pt", "Pt", "Pt", "Pt", "Pt", "Pt", "Pt", "Pt", "Pt", "Pt", "Pt"], "positions_A": [[-13.786, -8.588, 19.014], [-13.854, -6.732, 17.458], [-13.719, -6.727, 20.698], [-15.387, -5.803, 19.056], [-15.464, -4.014, 17.435], [-15.314, -3.889, 20.667], [-16.997, -3.016, 19.017], [-17.064, -1.226, 17.407], [-16.948, -1.111, 20.651], [-10.506, -8.603, 18.924], [-10.416, -6.738, 17.431], [-10.536, -6.77, 20.66], [-12.119, -5.836, 18.934], [-12.023, -4.006, 17.381], [-12.143, -3.933, 20.58], [-13.748, -3.031, 18.853], [-13.706, -1.119, 17.259], [-13.754, -1.146, 20.513], [-15.399, -0.211, 18.865], [-15.458, 1.75, 17.398], [-15.356, 1.628, 20.603], [-7.263, -8.597, 19.049], [-7.266, -6.73, 17.549], [-7.283, -6.736, 20.77], [-8.88, -5.801, 19.044], [-8.869, -3.944, 17.489], [-8.922, -3.909, 20.714], [-10.488, -2.987, 18.948], [-10.46, -1.06, 17.382], [-10.548, -1.119, 20.63], [-12.115, -0.179, 18.876], [-12.056, 1.75, 17.413], [-12.169, 1.634, 20.639], [-8.888, -0.195, 18.992], [-8.909, 1.685, 17.506], [-8.887, 1.654, 20.732], [-8.021, -2.179, 15.318], [-4.818, -0.04, 15.236], [-6.395, -4.459, 15.275], [-3.271, -2.194, 15.216], [-0.069, -0.054, 15.304], [-4.767, -6.762, 15.248], [-1.712, -4.416, 15.206], [-3.153, -9.035, 15.227], [-0.107, -6.689, 15.227], [1.519, -8.994, 15.258], [-0.782, -2.241, 13.95], [-4.073, -11.202, 13.952], [0.843, -4.453, 14.025], [-5.685, -2.233, 13.919], [-2.414, -0.004, 13.913], [-7.286, -6.725, 14.026], [-4.061, -4.477, 13.927], [-5.701, -8.992, 14.026], [-2.437, -6.732, 13.931], [-0.81, -8.98, 13.924], [-3.237, -2.242, 12.538], [0.0, 0.0, 12.538], [-1.618, -4.485, 12.538], [-8.092, -2.242, 12.538], [-4.855, 0.0, 12.538], [0.0, -6.727, 12.538], [-6.473, -4.485, 12.538], [1.618, -8.97, 12.538], [-4.855, -6.727, 12.538], [-3.237, -8.97, 12.538], [-5.664, -2.242, 11.129], [-2.428, 0.0, 11.129], [-4.046, -4.485, 11.129], [-0.809, -2.242, 11.129], [-7.282, 0.0, 11.129], [-2.428, -6.727, 11.129], [0.809, -4.485, 11.129], [-0.809, -8.97, 11.129], [-7.282, -6.727, 11.129], [-5.664, -8.97, 11.129], [-8.092, -2.242, 9.766], [-1.618, -11.212, 9.766], [-6.473, -4.485, 9.766], [-3.237, -2.242, 9.766], [0.0, 0.0, 9.766], [-4.855, -6.727, 9.766], [-1.618, -4.485, 9.766], [-3.237, -8.97, 9.766], [0.0, -6.727, 9.766], [1.618, -8.97, 9.766], [-0.809, -2.242, 8.264], [-7.282, 0.0, 8.264], [0.809, -4.485, 8.264], [-5.664, -2.242, 8.264], [-2.428, 0.0, 8.264], [-7.282, -6.727, 8.264], [-4.046, -4.485, 8.264], [-5.664, -8.97, 8.264], [-2.428, -6.727, 8.264], [-0.809, -8.97, 8.264], [-3.237, -2.242, 7.078], [0.0, 0.0, 7.078], [-1.618, -4.485, 7.078], [-8.092, -2.242, 7.078], [-4.855, 0.0, 7.078], [0.0, -6.727, 7.078], [-6.473, -4.485, 7.078], [1.618, -8.97, 7.078], [-4.855, -6.727, 7.078], [-3.237, -8.97, 7.078]]}}], "notes_on_the_results": {"notes": ["the sheet is polar, so its ionisation energy and affinity are those of the side that faces the contact; on the free sheet's far side the vacuum level differs from that side's by −0.74 eV, in r²SCAN+rVV10", "the sheet is chemically bound, by over 1 J/m², so mixed states may lie in its gap, and the barriers only say where the free sheet's edges would lie"]}, "run_times": ["starting structure from the learned potential PET-MAD, 2 runs (96 to 106 atoms): 63 to 119 s each on 16 vCPUs (AMD EPYC).", "r²SCAN+rVV10 relaxation in our DFT code, 2 runs (96 to 106 atoms): 362 to 527 s each on 60 vCPUs (Intel Xeon).", "r²SCAN+rVV10 single point in our DFT code, 2 runs (96 to 106 atoms): 152 to 239 s each on 60 vCPUs (AMD EPYC, Intel Xeon).", "r²SCAN+rVV10 single points on the whole and its two parts in our DFT code, 2 runs (96 to 106 atoms): 139 to 161 s each on 60 vCPUs (AMD EPYC, Intel Xeon).", "single point in r²SCAN+rVV10, in our DFT code, 2 runs (60 to 70 atoms): 182 to 474 s each on 16 vCPUs (AMD EPYC, Intel Xeon)."]}